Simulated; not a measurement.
{"film": "amorphous SiO₂ of low density", "guest": "Sb", "method": "Plane-wave PAW DFT in our DFT code, at Γ, in fixed periodic cells with one added atom of the guest. Many starts were proposed by a learned potential, and r²SCAN found every structure here, with a cutoff of 330 eV, coarse grids and a held total spin. Energies are single points at those structures, with a free spin and the program's search for lower electronic states, in r²SCAN, r²SCAN+rVV10 and PBEsol at 570 eV, and in HSE06 and DD-PBE0 at 510 eV. (The cutoffs are smooth, and the program's warnings quote their upper ends, 10% higher.) Another method may prefer another site, spin or path than r²SCAN's. DD-PBE0 is PBE0 with 1/ε∞ of exact exchange, here 0.51. A full shell with a wide gap was tested for a magnetic state only in r²SCAN. There is no spin–orbit coupling, and no thermal or zero-point term. A cell's highest filled and lowest empty Kohn–Sham levels are given where they lie at the guest, shifted for its images, which can put them outside the gap.", "cells": "The film is modelled by 5 periodic cells, with no surface, which were chosen from 12 for a low energy and a wide gap. Each was built from chosen groups, with no dangling bond, by Wooten, Winer and Weaire's bond switching on our own rough springs, at a chosen 1.8 g/cm³, so its chemistry is assumed, and a deposited film has more defects. The learned potential PET-MAD-S 1.6 then relaxed each, with or without a brief anneal, and kept whichever of 60 or more local disturbances lowered it, and r²SCAN+rVV10 relaxed it to zero stress. This record uses 2 of them.", "check_against_measurements": "We found no measured energy of solution or charge level to check these against. Ten ions' bonds in silica, two silicate glasses and As₂Se₃ were a mean of 3.7% from those in X-ray absorption, and mostly too long, which missed our mark of 3%. The measured ions have compensating charges nearby, which these lack, and six are in a glass of another composition.", "known_errors": "Cells scatter by a median 0.14 eV, and in 10 trials another seed's first search moved the stablest energy by a mean of 0.15 eV (each about 6% of a typical one), and at worst by 0.65 eV. In cells four times as large, 9 energies at charge +1 moved by a mean of 0.02 eV (about 1%), 16 at +2 by 0.10 eV (2%), and 10 at higher charges by 0.25 eV (5%), and at worst by 0.53 eV. About a tenth of charged sites have a potential that is centred away from the guest, and can be further off. VASP's r²SCAN, at the same structures, differed from 21 energies of solution by a mean of 0.04 eV (1.5%). A search twice as hard found a site over 0.1 eV lower for 16 of 81 charges, and ended that much higher for 3. Real films have rarer and deeper sites, and other defects, than a few small cells do, and their density may differ.", "film_alone": {"atoms_in_a_cell": {"Si": 36, "O": 72}, "density_g_per_cm3": 1.97, "r²SCAN_permittivity_at_Γ_as_a_median_of_three_cells": {"static": 3.31, "optical": 1.98}, "gap_at_Γ_eV": {"r²SCAN": 6.48, "r²SCAN+rVV10": 6.36, "PBEsol": 5.73, "HSE06": 7.53, "DD-PBE0": 10.99}}, "definitions": "An energy of solution is that of moving one atom from its own crystal (rhombohedral Sb, relaxed in each semilocal method on a dense mesh), or from the vacuum, to the lowest site found in a cell. Any electrons go to or from the middle of that method's gap. A real contact sets another Fermi level, and each eV higher adds the charge × 1 eV, so a negative energy needn't mean that the metal dissolves. A charge is the whole cell's, and needn't be the guest's oxidation state. Its images are corrected by Kumagai and Oba's scheme. Charges from −1 to +2 were tried. A learned potential relaxed over 100 starts in a cell, in its voids and its bonds, and at each charge r²SCAN relaxed the lowest few and some others. The guest replaces no atom, so a slow reaction with the film could end lower. A charge has values only if r²SCAN leaves no loose electron, hole or spin in the film in at least half of the cells, though the film's own bonds may take up or give a pair of electrons. A level under 0 or over the gap lies in a band. Two of the film's atoms count as bonded up to 0.33 Å over their covalent radii's sum, unless both are Si, Ge, B or P and they share two or more N, O or C neighbours. A bond is listed as broken or made only if their distance also changes by over 0.5 Å, and a metal's contacts with metals, Si or Ge aren't listed.", "stablest_charge_at_mid-gap": {"r²SCAN": "0", "r²SCAN+rVV10": "0", "PBEsol": "0", "HSE06": "0", "DD-PBE0": "+1"}, "its_mean_energy_of_solution_eV": {"from_its_crystal": {"r²SCAN": 2.44, "r²SCAN+rVV10": 2.39, "PBEsol": 3.05}, "from_the_free_atom": {"r²SCAN": -0.1, "r²SCAN+rVV10": -0.4, "PBEsol": -0.05, "HSE06": 0.07, "DD-PBE0": 0.02}}, "references'_moments_μB": {"the_free_atom": 3.0}, "mean_charge_levels_over_the_valence_edge_eV": {"r²SCAN": {"+2/+1": 1.02, "+1/0": 2.62, "0/−1": 5.02}, "r²SCAN+rVV10": {"+2/+1": 1.05, "+1/0": 2.64, "0/−1": 4.99}, "PBEsol": {"+2/+1": 1.02, "+1/0": 2.62, "0/−1": 4.24}, "HSE06": {"+2/+1": 1.84, "+1/0": 3.48, "0/−1": 5.9}, "DD-PBE0": {"+2/+1": 3.81, "+1/0": 5.55, "0/−1": 8.31}}, "methods_agree_on": {"the_stablest_charge": false, "the_sign_from_its_crystal": true, "the_sign_from_the_free_atom": false}, "by_charge": {"−1": {"mean_from_its_crystal_eV": {"r²SCAN": 4.22, "r²SCAN+rVV10": 4.21, "PBEsol": 4.43}, "mean_from_the_free_atom_eV": {"r²SCAN": 1.68, "r²SCAN+rVV10": 1.42, "PBEsol": 1.33, "HSE06": 2.21, "DD-PBE0": 2.89}, "r²SCAN_lowest_sites": {"cell 1": {"from_its_crystal_eV": 4.29, "charge_correction_in_that_eV": 0.45, "film's_bonds_changed": {"broken": {"Si–O": 1}}, "neighbours_Å": "O 2.12, Si 2.49", "guest's_Bader_charge_e": 0.18, "cell's_moment_μB": 0, "highest_filled_level": {"over_the_film's_valence_edge_eV": 5.71, "share_on_the_guest": 0.7}, "atoms_within_3.6_Å_of_the_guest_xyz": "O -1.29 -1.37 0.97; Si -1.39 1.63 1.27; Si -1.00 -1.87 2.44; O 0.13 -1.01 3.22; O -1.20 3.12 0.55; O -2.99 1.14 1.20"}, "cell 2": {"from_its_crystal_eV": 4.14, "charge_correction_in_that_eV": 0.41, "film's_bonds_changed": {"broken": {"Si–O": 1}, "made": {"Si–O": 1}}, "neighbours_Å": "Si 2.56", "guest's_Bader_charge_e": 0.03, "cell's_moment_μB": 2.0, "guest's_Hirshfeld_moment_μB": 1.73, "highest_filled_level": {"over_the_film's_valence_edge_eV": 3.61, "share_on_the_guest": 0.8}, "lowest_empty_level": {"over_the_film's_valence_edge_eV": 5.64, "share_on_the_guest": 0.78}, "atoms_within_3.6_Å_of_the_guest_xyz": "Si 0.15 -1.09 -2.31; O -0.01 -2.71 -2.10; O 1.57 -0.72 -2.98; O -1.14 -0.67 -3.24"}}}, "0": {"mean_from_its_crystal_eV": {"r²SCAN": 2.44, "r²SCAN+rVV10": 2.39, "PBEsol": 3.05}, "mean_from_the_free_atom_eV": {"r²SCAN": -0.1, "r²SCAN+rVV10": -0.4, "PBEsol": -0.05, "HSE06": 0.07, "DD-PBE0": 0.08}, "r²SCAN_lowest_sites": {"cell 1": {"from_its_crystal_eV": 2.45, "film's_bonds_changed": "none", "neighbours_Å": "none (the nearest is O at 3.76)", "guest's_Bader_charge_e": 0.08, "cell's_moment_μB": 3.0, "guest's_Hirshfeld_moment_μB": 2.66, "highest_filled_level": {"over_the_film's_valence_edge_eV": 2.91, "share_on_the_guest": 0.85}, "lowest_empty_level": {"over_the_film's_valence_edge_eV": 5.34, "share_on_the_guest": 0.77}}, "cell 2": {"from_its_crystal_eV": 2.43, "film's_bonds_changed": "none", "neighbours_Å": "none (the nearest is O at 3.67)", "guest's_Bader_charge_e": 0.07, "cell's_moment_μB": 3.0, "guest's_Hirshfeld_moment_μB": 2.72, "highest_filled_level": {"over_the_film's_valence_edge_eV": 2.72, "share_on_the_guest": 0.86}, "lowest_empty_level": {"over_the_film's_valence_edge_eV": 5.2, "share_on_the_guest": 0.83}}}}, "+1": {"mean_from_its_crystal_eV": {"r²SCAN": 3.06, "r²SCAN+rVV10": 2.93, "PBEsol": 3.29}, "mean_from_the_free_atom_eV": {"r²SCAN": 0.52, "r²SCAN+rVV10": 0.14, "PBEsol": 0.19, "HSE06": 0.36, "DD-PBE0": 0.02}, "r²SCAN_lowest_sites": {"cell 1": {"from_its_crystal_eV": 3.11, "charge_correction_in_that_eV": 0.42, "film's_bonds_changed": "none", "neighbours_Å": "O 2.26", "guest's_Bader_charge_e": 0.82, "cell's_moment_μB": 2.0, "guest's_Hirshfeld_moment_μB": 1.68, "highest_filled_level": {"over_the_film's_valence_edge_eV": 1.11, "share_on_the_guest": 0.73}, "lowest_empty_level": {"over_the_film's_valence_edge_eV": 3.02, "share_on_the_guest": 0.81}, "atoms_within_3.6_Å_of_the_guest_xyz": "O -1.96 1.02 -0.45; O 2.10 -1.23 -1.55; O -1.43 2.11 1.77; O 2.39 -1.88 0.91; Si -2.77 0.31 -1.76; Si -2.72 1.73 0.88; O -1.65 0.46 -2.88; O 2.03 -0.06 2.69; O 0.93 0.09 -3.42"}, "cell 2": {"from_its_crystal_eV": 3.0, "charge_correction_in_that_eV": 0.43, "film's_bonds_changed": "none", "neighbours_Å": "O 2.37, O 2.49", "guest's_Bader_charge_e": 0.82, "cell's_moment_μB": 2.0, "guest's_Hirshfeld_moment_μB": 1.73, "highest_filled_level": {"over_the_film's_valence_edge_eV": 0.68, "share_on_the_guest": 0.81}, "lowest_empty_level": {"over_the_film's_valence_edge_eV": 2.84, "share_on_the_guest": 0.79}, "atoms_within_3.6_Å_of_the_guest_xyz": "O 2.28 0.20 0.60; O -2.38 0.31 -0.66; O -1.35 1.88 -2.41; O 2.73 0.57 -1.90; O 1.44 1.34 2.75; Si -2.58 1.81 -1.39; Si 2.63 0.41 2.22; Si 3.44 -0.01 -0.59"}}}, "+2": {"mean_from_its_crystal_eV": {"r²SCAN": 5.28, "r²SCAN+rVV10": 5.06, "PBEsol": 5.13}, "mean_from_the_free_atom_eV": {"r²SCAN": 2.74, "r²SCAN+rVV10": 2.27, "PBEsol": 2.03, "HSE06": 2.28, "DD-PBE0": 1.7}, "r²SCAN_lowest_sites": {"cell 1": {"from_its_crystal_eV": 5.31, "charge_correction_in_that_eV": 1.72, "film's_bonds_changed": "none", "neighbours_Å": "O 2.16, O 2.35, O 2.40", "guest's_Bader_charge_e": 1.49, "cell's_moment_μB": 1.0, "guest's_Hirshfeld_moment_μB": 0.8, "highest_filled_level": {"over_the_film's_valence_edge_eV": -0.85, "share_on_the_guest": 0.71}, "lowest_empty_level": {"over_the_film's_valence_edge_eV": 1.07, "share_on_the_guest": 0.72}, "atoms_within_3.6_Å_of_the_guest_xyz": "O 1.66 -1.12 -0.80; O -1.42 -1.86 0.15; O 1.68 1.22 -1.21; O -1.45 -1.04 2.50; Si 2.38 -0.08 -1.94; O 2.17 -1.69 1.63; Si -1.49 -2.46 1.73; Si 2.54 -2.22 0.17; Si -2.82 -1.67 -0.80; O -2.28 -1.47 -2.28"}, "cell 2": {"from_its_crystal_eV": 5.25, "charge_correction_in_that_eV": 1.66, "film's_bonds_changed": "none", "neighbours_Å": "O 2.25, O 2.29, O 2.33, O 2.63", "guest's_Bader_charge_e": 1.49, "cell's_moment_μB": 1.0, "guest's_Hirshfeld_moment_μB": 0.82, "highest_filled_level": {"over_the_film's_valence_edge_eV": -0.95, "share_on_the_guest": 0.74}, "lowest_empty_level": {"over_the_film's_valence_edge_eV": 0.98, "share_on_the_guest": 0.74}, "atoms_within_3.6_Å_of_the_guest_xyz": "O 1.83 0.60 -1.16; O 1.59 -0.98 1.33; O -0.71 -0.99 1.99; O -2.54 0.13 0.70; Si 0.73 -1.21 2.77; Si -2.21 -0.34 2.24; Si 1.85 -0.04 -2.76; Si 3.29 0.89 -0.30; O -2.43 2.29 -0.78; O 1.85 -1.62 -2.47; O 2.97 1.59 1.08; Si 3.00 -1.75 0.78; O 0.49 0.28 -3.54"}}}}, "run_times": ["the guest's starting places, by geometry alone, 2 runs: 9 to 14 s each on 4 vCPUs (AMD EPYC 9755).", "relaxations with a learned potential, and not DFT, 16 runs (109 atoms): 5 to 22 s each on one shared H100.", "relaxations at each charge, in r²SCAN at the searches' cutoff, in our DFT code, 2 runs (109 atoms): 151 to 153 s each on one H100.", "single points in r²SCAN, then r²SCAN+rVV10, then PBEsol, with the search for lower states, in our DFT code, 10 runs (108 to 109 atoms): 68 to 649 s each on 8 vCPUs (AMD EPYC, AMD EPYC 9755, Intel Xeon).", "single points in HSE06, then DD-PBE0, with the search for lower states, in our DFT code, 2 runs (108 atoms): 13 to 14 s each on one H200.", "single points in HSE06, then DD-PBE0, with the search for lower states, in our DFT code, 8 runs (109 atoms): 22 to 38 s each on one H100.", "relaxations of the film with the guest taken out, in r²SCAN at the searches' cutoff, in our DFT code, 2 runs (108 atoms): 171 to 261 s each on 4 vCPUs (AMD EPYC 9755).", "the free atom in r²SCAN, in our DFT code (1 atoms): 38 s on 8 vCPUs (AMD EPYC).", "the free atom in r²SCAN+rVV10, in our DFT code (1 atoms): 64 s on 8 vCPUs (AMD EPYC).", "the free atom in PBEsol, in our DFT code (1 atoms): 25 s on 8 vCPUs (AMD EPYC).", "the free atom in HSE06, in our DFT code (1 atoms): 30 s on 8 vCPUs (AMD EPYC).", "the free atom in DD-PBE0, in our DFT code (1 atoms): 61 s on 8 vCPUs (AMD EPYC 9755).", "the guest's own crystal, relaxed in r²SCAN, in our DFT code (2 atoms): 23 s on 8 vCPUs (AMD EPYC).", "the guest's own crystal, relaxed in r²SCAN+rVV10, in our DFT code (2 atoms): 21 s on 8 vCPUs (AMD EPYC).", "the guest's own crystal, relaxed in PBEsol, in our DFT code (2 atoms): 15 s on 8 vCPUs (AMD EPYC)."]}